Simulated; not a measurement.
{"formula": "Sr4ScV3O12", "space_group": "I4/mmm", "property": "magnetic ordering temperature, exchange couplings and magnons", "method": {"name": "r²SCAN+U (U = 1 eV on V) fit to collinear orders' energies, with a classical Monte Carlo", "program": "The DFT code and UppASD 6.0.2", "known_error": "On oxides and fluorides with a U it was mostly too low, and came within a quarter of the measured ordering temperature for 7 of 9 in our first test but only 1 of 11 in a second, where it gave 0.1 to 2 times the measured one, and it was far too high for a ferromagnetic iodide."}, "notes": ["These values belong to the calculated collinear order, which may well not be the real one, and another order would have others.", "The couplings are from the energies of collinear orders, with the relaxed crystal held. 13 runs were made, in cells of up to 40 atoms. The k-meshes have 36 to 72 points.", "The Curie–Weiss temperature is much rougher than an ordering temperature, and can have the wrong sign where couplings compete.", "A coupling's neighbours are the number of such pairs that an atom of its first site has, on average.", "With the same couplings, quantum spins S would have mean-field and Curie–Weiss temperatures (S + 1)/S times as large as these classical ones.", "With a U the couplings and magnons may still be too strong. Classical spins order too low, which can hide that in the temperature.", "An element's sites are numbered as they come in the structure.", "The remaining notes are on the crystal's structure and ground state.", "r²SCAN+U can choose the wrong magnetic order, or give one to a crystal that really has none.", "A U can give moments to a compound with one d electron that really has none, as it does the metal SrVO₃, and VO₂, whose ions really pair.", "With a U, an order of the d orbitals can distort a crystal far more than it really does."], "caution": "Some of these results are doubtful; see the notes after them.", "structure": {"cell": {"a": 7.761, "c": 7.868}, "sites": [["Sr", "8f", 0.25, 0.25, 0.25], ["Sc", "2a", 0, 0, 0], ["V", "2b", 0, 0, 0.5], ["V", "4c", 0, 0.5, 0], ["O", "4d", 0, 0.5, 0.25], ["O", "4e", 0, 0, 0.261], ["O", "8i", 0.2639, 0, 0], ["O", "8j", 0.2573, 0.5, 0]], "relaxed_in": "r²SCAN+U (U = 1 eV on V)", "starting_structure": "a calculated one from the Alexandria database"}, "values": {"curie_temperature_K": null, "mean_field_temperature_K": null, "curie_weiss_temperature_K": 70, "model_keeps_the_order": null, "magnon_bandwidth_meV": null, "mean_spins_with_what_they_induce_μB": {"V2": 1.0}, "chief_couplings": [{"pair": "V2–V2", "distance_Å": 3.93, "neighbours": 2, "J_meV": 9.3}, {"pair": "V2–V2", "distance_Å": 5.49, "neighbours": 4, "J_meV": 0.6}, {"pair": "V2–V2", "distance_Å": 7.76, "neighbours": 2, "J_meV": -0.7}, {"pair": "V2–V2", "distance_Å": 7.87, "neighbours": 2, "J_meV": -0.8}]}, "ground_state": {"method": "r²SCAN+U", "program": "dft", "energy_above_hull_meV_per_atom": 35, "magnetic_order": "ferromagnetic", "kind_of_order_is_decided_in_this_method": false}, "notes_on_the_results": {"notes": ["They are fitted to E = −Σ J e·e over pairs of unit vectors, so a positive J favours parallel spins. There are 6 couplings, out to 7.9 Å, which take in those of longer bonds. Of the couplings, 2 are too small to tell from none, and taken as none. The fit misses the energies by 0.37 meV per spin, where those energies span 21 meV per spin. So large a misfit could hide weak couplings that matter, so the results are rough.", "All of one atom's couplings add up to: V2 +18.1 meV.", "Cooled in UppASD, the model ends in another collinear order, 0.11 meV per spin below this order. That gain is 1.2% of the cooled state's energy. In that state the V2–V2 pairs at 5.49 Å that are parallel in this order have a mean cosine of 0.00, and the V2–V2 pairs at 7.76 Å that are parallel in this order have a mean cosine of −1.00. The gain is under twice what the fit misses its own energies by, so it doesn't show which state is really lower.", "In a classical Monte Carlo (UppASD) the cooled state orders at 17 K, against 71 K in mean field. Since that state isn't the collinear order that was calculated, neither of its temperatures is given as a value. In one direction its order has next to no stiffness, since its layers or chains are hardly coupled or since couplings cancel, and a lone layer or chain of such spins never quite orders. So the Monte Carlo's figure is only an estimate: the temperature at which the order spreads across the finite sample that was simulated, or across one of its layers. Whether and where the real crystal orders would depend on its anisotropy and on quantum fluctuations, which are left out.", "The remaining notes are on the crystal's structure and ground state.", "The crystal's relaxation began in space group Im-3m with 20 atoms in the primitive cell, and didn't keep that symmetry.", "The magnetic order is undecided, since the lowest states are too close to rank with confidence.", "The gap depends on the order: in r²SCAN+U and on the same k-points, another state, with opposed spins and no net moment, has a gap that is 0.24 eV wider."]}, "run_times": {"this_property": ["r²SCAN+U single point, 11 runs (40 atoms, spin-polarised): from 13 s (36 k-points) to 73 s (48 k-points) on 16 vCPUs, summing to 7.5 min.", "r²SCAN+U single point, 2 runs (20 atoms, 72 k-points, spin-polarised): 24 to 44 s each on 4 vCPUs (Intel Xeon).", "UppASD, classical Heisenberg Monte Carlo temperature scan with the model's ground state (2 spins and 10 couplings per cell, supercells of some thousands of spins): 44 s on 16 vCPUs (AMD EPYC).", "Together these used 2.3 vCPU-hours."]}}